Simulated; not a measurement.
{"formula": "Rb2VBr2Cl4", "space_group": "I4/mmm", "property": "refractive index and optical absorption", "method": {"name": "r²SCAN+U+rVV10 by independent particles, moved to HSE06's gap, without excitons, local fields, phonons or spin–orbit coupling", "program": "dft", "known_error": "We have no test on magnets, and in our tests on 54 other crystals with direct gaps over 1.2 eV, it missed the refractive index measured below the gap by 3% on average."}, "notes": ["HSE06 can hold up moments and open a false gap in a compound that is really a metal, as many with one d electron or a mixed valence are.", "The onsets share the error of HSE06's gap. In our tests on 44 magnetic insulators of 3d metals, HSE06 missed the measured gap, mostly an edge of absorption, by 0.7 eV on average, and was usually too wide.", "Coordinates of k are in the reciprocal axes of the conventional cell.", "The remaining notes are on the crystal's structure and ground state.", "In our tests on five chlorides and bromides, the gap in r²SCAN with a U was up to 1.5 eV too narrow.", "r²SCAN+U+rVV10 can choose the wrong magnetic order, or give one to a crystal that really has none.", "A U can give moments to a compound with one d electron that really has none, as it does the metal SrVO₃, and VO₂, whose ions really pair."], "caution": "Some of these results are doubtful; see the notes after them.", "values": {"refractive_index_at_long_wavelengths": 1.97, "electronic_permittivity": 3.89, "refractive_index_at_589_nm": 2.18, "refractive_index_at_589_nm_by_polarisation": {"across c": 2.14, "along c": 2.26}, "birefringence_at_long_wavelengths": 0.055, "birefringence_at_589_nm": 0.114, "abbe_number": null, "onset_of_direct_absorption_at_1_per_μm_eV": 2.34, "onset_above_band_gap_eV": 0.43, "onset_of_direct_absorption_at_10_per_μm_eV": 2.41, "direct_absorption_at_589_nm_per_μm": 0.012, "efficiency_of_an_ideal_solar_cell_0.5_μm_thick_by_direct_absorption_percent": 13.0}, "structure": {"cell": {"a": 7.039, "c": 10.101}, "sites": [["Rb", "4d", 0, 0.5, 0.25], ["V", "2a", 0, 0, 0], ["Br", "4e", 0, 0, 0.2482], ["Cl", "8h", 0.2317, 0.2317, 0]], "relaxed_in": "r²SCAN+U+rVV10 (U = 1 eV on V)", "starting_structure": "a calculated one from the Alexandria database"}, "ground_state": {"method": "r²SCAN+U+rVV10", "program": "dft", "energy_above_hull_meV_per_atom": 14, "magnetic_order": "ferromagnetic", "kind_of_order_is_decided_in_this_method": false}, "notes_on_the_results": {"notes": ["Every transition is moved up by 1.12 eV, which makes the least direct gap 1.99 eV, as in HSE06. The band gap in HSE06 is 1.91 eV, and without a phonon or the flip of a spin nothing is absorbed between the two.", "The transition across r²SCAN+U+rVV10's least direct gap, at the zone-boundary point k = (0, 0, 1), is forbidden or nearly so: its Kane energy 2|p|²/m is under 0.01 eV. The first transition at that point whose mean Kane energy is 1 eV or more lies 2.05 eV higher.", "Direct absorption that is under 1 per μm, but can still matter in a thick piece, begins at the least direct gap of 1.99 eV.", "The polarisations' onsets lie close together: their spread, from where one reaches 1 per μm to where all do, is 0.04 eV.", "Up to 9 eV, the mean ε₂, smoothed by 0.1 eV, has peaks of 1.7 at 2.8 eV, 2.5 at 3.4 eV, 3.7 at 5.0 eV and 2.1 at 7.1 eV.", "Light of 589 nm lies above the direct gap, so the index there is the real part of a complex one, which we haven't tested and which can change fast with the wavelength. The mean index rises by 0.0868 from 656 to 486 nm, for an Abbe number of 13.6, which doesn't count, since the crystal absorbs at or near those wavelengths.", "Sunlight (AM1.5G) offers 16.8 mA/cm² above the band gap of 1.91 eV, of which a film 500 nm thick on a mirror, with no reflection at its front, absorbs 8.9 by direct transitions. With only the radiative loss of a perfect absorber with that gap, a film's efficiency would be 13.0%. That is as uncertain as the absorption near the edge.", "The shift exceeds the gap that it corrects, so the strength of the absorption near the edge is uncertain. Where that absorption is strong, the index is uncertain too, even at long wavelengths. In a magnet one shift for all transitions is crude, and those within an ion's own shell, which colour many such crystals, are missing. Its magnetic order, with its orbitals, has less symmetry than the given structure, and so adds to any difference between polarisations. Domains, or warmth, would average that part out.", "The order of its spins splits polarisations that the given structure makes alike, so the spread of the onsets is unsure, and the birefringence may owe something to that order.", "The remaining notes are on the crystal's structure and ground state.", "The magnetic order is undecided, since the lowest states are too close to rank with confidence. The spins lie 7.0 Å or more apart and hardly couple, so they would be paramagnetic at all but the lowest temperatures.", "The gap depends on the order: in r²SCAN+U+rVV10 and on the same k-points, another state, with opposed spins and no net moment, has a gap that is 0.23 eV wider."]}, "run_times": {"this_property": ["HSE06 single point with band energies (9 atoms, 3×3×3 k-mesh, bands at 6 k-points, spin-polarised): 43 s on 16 vCPUs (Intel Xeon).", "r²SCAN+U+rVV10 single point with independent-particle optics (9 atoms, 144 k-points, 36-point k-mesh for the optics, 87 bands, k·p interpolation between the k-points, spin-polarised): 32 s on 16 vCPUs (Intel Xeon).", "r²SCAN+U+rVV10 single point with independent-particle optics (9 atoms, 144 k-points, 1 k-point for the optics, 20 empty bands, spin-polarised): 31 s on 16 vCPUs (Intel Xeon).", "Together these used 28 vCPU-minutes."]}}